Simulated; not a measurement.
{"formula": "C12H12CdN10O2", "space_group": "P2_1/c", "property": "relaxed structure and formation energy", "method": {"name": "r²SCAN+rVV10", "program": "dft", "known_error": "On molecular and organic crystals with hydrogen in our tests, none with a Hubbard U, it put 14 formation energies 0.1 eV per atom below their measured enthalpies, and made volumes 5% too small, on average. Its competing phases and elements may have used any of our builds. Put on one zero, their energies agreed within 0.13 meV per atom in nine of ten, but about one magnetic run in fifty ended in another state."}, "notes": ["The hull is built from a list of measured and predicted phases of these elements, in the same method. Most of those were relaxed by a learned potential and then loosely by DFT, which in a few left the potential's cell as it was.", "The formation energy leaves out zero-point energy, which matters with so much hydrogen.", "An organic compound can lie far above the hull and still keep, since its bonds change only over high barriers.", "The groups are judged by their atoms' distances, and leave out bonds to metals.", "A label such as C1 counts that element's sites, in the structure's order.", "The formation energy is relative to hcp Cd, graphite, O₂ molecules, N₂ molecules and H₂ molecules.", "Our list of phases has no other structure of this formula, so none was compared.", "The gap in r²SCAN+rVV10 is typically 20 to 30% too narrow, by our tests."], "structure": {"cell": {"a": 8.378, "b": 7.865, "c": 12.988, "beta": 124.41}, "sites": [["Cd", "2a", 0, 0, 0], ["C", "4e", 0.2191, 0.0469, 0.3236], ["C", "4e", 0.3367, 0.7173, 0.1434], ["C", "4e", 0.3608, 0.6593, 0.4927], ["C", "4e", 0.3977, 0.1388, 0.3685], ["C", "4e", 0.4745, 0.2514, 0.9704], ["C", "4e", 0.4986, 0.1211, 0.3128], ["O", "4e", 0.1625, 0.2413, 0.5619], ["N", "4e", 0.0161, 0.0658, 0.6819], ["N", "4e", 0.0396, 0.099, 0.7884], ["N", "4e", 0.1063, 0.5294, 0.7119], ["N", "4e", 0.144, 0.0255, 0.3901], ["N", "4e", 0.2689, 0.6709, 0.5497], ["H", "4e", 0.1544, 0.1599, 0.5007], ["H", "4e", 0.1225, 0.177, 0.6089], ["H", "4e", 0.2563, 0.7071, 0.1856], ["H", "4e", 0.3003, 0.5701, 0.4158], ["H", "4e", 0.4044, 0.2346, 0.0187], ["H", "4e", 0.4488, 0.035, 0.2355]], "relaxed_in": "r²SCAN+rVV10", "before_relaxation": {"source": "a measured one from the Crystallography Open Database", "space_group": "P2_1/c", "cell": {"a": 8.436, "b": 8.002, "c": 13.114, "beta": 124.33}, "sites": [["Cd", "2a", 0, 0, 0], ["C", "4e", 0.2198, 0.0515, 0.3208], ["C", "4e", 0.3384, 0.7231, 0.1461], ["C", "4e", 0.3632, 0.6594, 0.4975], ["C", "4e", 0.3975, 0.1434, 0.3649], ["C", "4e", 0.474, 0.2498, 0.9657], ["C", "4e", 0.4977, 0.1278, 0.3098], ["O", "4e", 0.1529, 0.2422, 0.5564], ["N", "4e", 0.0106, 0.0625, 0.6819], ["N", "4e", 0.0386, 0.0915, 0.7891], ["N", "4e", 0.1046, 0.5205, 0.7088], ["N", "4e", 0.1506, 0.0274, 0.3894], ["N", "4e", 0.2714, 0.6675, 0.5534], ["H", "4e", 0.159, 0.177, 0.508], ["H", "4e", 0.2009, 0.2259, 0.63], ["H", "4e", 0.2718, 0.7103, 0.1829], ["H", "4e", 0.3145, 0.5886, 0.4299], ["H", "4e", 0.4156, 0.2396, 0.008], ["H", "4e", 0.4552, 0.0545, 0.2442]]}}, "values": {"formation_energy_eV_per_atom": -0.096, "energy_above_hull_meV_per_atom": 224, "cohesive_energy_eV_per_atom": 4.84, "band_gap_eV": 3.57, "gap_is_direct": true, "least_direct_gap_eV": 3.57, "density_g_per_cm3": 2.07, "volume_Å3_per_atom": 9.54, "magnetic_order": "none", "covalent_groups_of_non_metals_per_formula_unit": {"C6H4N5": 2, "H2O": 2}, "dimensions_of_bonding": 2, "is_polar": false, "nearest_neighbours_Å": {"O–H": 0.99, "C–H": 1.08, "N–N": 1.31, "C–N": 1.34, "C–C": 1.38, "Cd–O": 2.32}, "neighbours": {"Cd": "2 O at 2.32 Å and 4 N at 2.38 Å [CdO₂N₄ octahedron, angles 83 to 97°; 2 more N at 3.05 Å]", "C1": "2 N at 1.34 Å and 1 C at 1.45 Å", "C2 and C3": "1 H at 1.08 Å, 1 N at 1.34 Å and 1 C at 1.38 Å (N–C–C 123°)", "C4": "3 C (2 at 1.40 and 1 at 1.45 Å)", "C5 and C6": "1 H at 1.08 Å and 2 C at 1.38 to 1.40 Å (C–C–C 119°)", "O": "2 H at 0.99 Å (106° apart) and 1 Cd at 2.32 Å", "N1 and N2": "2 N at 1.31 to 1.34 Å (109 to 110° apart)", "N3": "1 N at 1.34 Å, 1 C at 1.34 Å (N–N–C 106°) and 1 Cd at 2.38 Å", "N4": "1 N at 1.33 Å and 1 C at 1.34 Å (N–N–C 106°)", "N5": "2 C at 1.34 Å (118° apart) and 1 Cd at 2.38 Å", "H1": "1 O at 0.99 Å, facing 1 N at 1.75 Å (O–H···N 177°)", "H2": "1 O at 0.99 Å, facing 1 N at 1.85 Å (O–H···N 173°)", "H3, H4, H5 and H6": "1 C at 1.08 Å"}, "lowest_mixture_of_other_formulas": [{"formula": "C3H6N6", "space_group": "P2_1/c", "share_of_atoms": 0.608, "formation_energy_eV_per_atom": -0.23}, {"formula": "C", "share_of_atoms": 0.189}, {"formula": "NH4CH2O2N", "space_group": "Ibam", "share_of_atoms": 0.149, "formation_energy_eV_per_atom": -0.731, "structure_is_from": "the Materials Project"}, {"formula": "CdO", "space_group": "Fm-3m", "share_of_atoms": 0.054, "formation_energy_eV_per_atom": -1.313, "structure_is_from": "the Materials Project"}], "energy_above_that_mixture_meV_per_atom": 224}, "measured": ["Measured at an unlisted temperature: a = 8.436 Å, b = 8.002 Å, c = 13.114 Å and β = 124.33° (Inorganic Chemistry, 2002; COD 4319023). The relaxed volume is 3.4% smaller. In the measured cell, the relaxed fractional coordinates put every atom but H within 0.08 Å of its measured place, and every H within 0.68 Å. A measured place of H is often rough, above all where it was found with X-rays, which hardly see H and put it too near the atom that it is bonded to.", "Measured: volume 9.88 Å³/atom (296 K, diffraction)."], "notes_on_the_results": {"notes": ["DFT reaches this structure both by itself and after a learned potential has taken the relaxation's first steps. No distortion of lower symmetry was looked for, except any that an order of spins or orbitals brings, so the crystal may be unstable against one.", "The strongest bonds, judged by their lengths, form layers, and the shortest contact between those is N–H at 1.75 Å. Between atoms other than H it is O–N at 2.74 Å.", "No moments survive from a start with parallel spins.", "The band gap is direct, at the zone-boundary point k = (0.5, 0, 0). Here k is in the reciprocal axes of the conventional cell."]}, "run_times": {"relaxation_and_ground_state": ["The learned potential PET-MAD, first guess at the structure, which DFT may not use (74 atoms): 51 s on 4 vCPUs (AMD EPYC).", "r²SCAN+rVV10 single point, 2 runs (74 atoms, 18 k-points, spin-polarised): 19 to 21 s each on 16 vCPUs (AMD EPYC).", "r²SCAN+rVV10 relaxation, 4 runs (74 atoms): from 21 s (12 k-points, 7 steps) to 47 s (18 k-points, 14 steps) on 16 vCPUs (AMD EPYC), summing to 2.1 min.", "r²SCAN+rVV10 single point with band energies, 2 runs (74 atoms, 18 k-points): 11 s (bands at 5 k-points) and 35 s (bands at 60 k-points) on 16 vCPUs (AMD EPYC).", "Together these used 60 vCPU-minutes."]}}